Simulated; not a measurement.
{"formula": "NaF", "space_group": "Fm-3m", "property": "the elastic constants, and the bulk, shear and Young's moduli", "method": {"name": "small strains, starting from the crystal as relaxed in OFR2", "program": "VASP 6.6.1", "run_in": "OFR2", "as_run": ["VASP strained the relaxed crystal, in OFR2."], "in_general": "The cell is strained slightly along each independent direction, its atoms are relaxed, and the elastic constants are read from the stresses, in the ground state's own method and magnetic order. The moduli are Hill's means for a dense polycrystal at 0 K. They say how a perfect crystal gives at first, and nothing of when it yields or breaks. Our DFT code, VASP or ABINIT gives the forces and stresses, and our own scripts fit the constants to them. Outside our DFT code they also relax the atoms, and they correct VASP's stress for its cutoff."}, "notes": ["VASP strained the relaxed crystal, in OFR2."], "structure": {"cell": {"a": 4.592}, "sites": [["Na", "4a", 0, 0, 0], ["F", "4b", 0.5, 0.5, 0.5]], "relaxed_in": "OFR2", "starting_structure": "a measured one from the Crystallography Open Database"}, "values": {"bulk_modulus_in_GPa": 54, "shear_modulus_in_GPa": 36, "Young's_modulus_in_GPa": 88}, "notes_on_the_results": {"notes": ["Elastic constants in GPa (atoms relaxed under strains of about 1%): C₁₁ = 119, C₁₂ = 21.2, C₄₄ = 28.8.", "A polycrystal, by Hill's mean: bulk modulus 53.8 GPa, shear modulus 35.7 GPa, Young's modulus 87.6 GPa, Poisson's ratio 0.23."]}, "run_times": {"this_calculation": ["The learned potential PET-OMat, finite-difference Hessian to precondition DFT's relaxation, 2 runs (2 atoms): 1 s each on 4 vCPUs (AMD EPYC).", "VASP, OFR2 relaxation in a fixed cell for the elastic constants, 2 runs (2 atoms, 9×9×9 k-mesh, 1 step): 28 to 29 s each on 4 vCPUs (AMD EPYC).", "Together these used 3.9 vCPU-minutes."]}}